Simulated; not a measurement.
{"reaction": "Ta(OtBu)5 → Ta(OH)(OtBu)4 + Me2C=CH2", "what": "Loss of an alkene from OtBu in pentakis(tert-butoxo)tantalum, in the gas", "ligands": {"OtBu": "tert-butoxo", "OH": "hydroxo"}, "about": "Each species is calculated as one uncharged molecule in vacuum, in its lowest form found, whatever its form in a real solid, liquid or vapour. Molecules are chosen to fill series, and some have never been made.", "series": ["Loss of an alkene from OtBu in M(OtBu)5, in the gas", "Loss of an alkene from X in TaX5, in the gas", "Loss of an alkene from OtBu in Ta(OtBu)Z4, in the gas"], "method": {"program": "The DFT code, in Gaussian basis sets, with all electrons and scalar relativity (X2C).", "structures": "Shapes, conformers and spins were searched with the learned potential OrbMol-v2. The lowest few of each spin were then relaxed in PBE0-D3(BJ), which also gave the harmonic vibrations. That used x2c-TZVPPall on C and H, and the energies' basis on other atoms.", "energies": "Single points on those structures, each with a search for lower electronic states, in x2c-TZVPPall (quadruple zeta from K on) with added diffuse functions, and with no counterpoise correction. Open shells are unrestricted, and so is a singlet where that lowers it. Each species has the spin that is lowest in ωB97M-V, which is the main method. ωB97M(2) is a double hybrid.", "thermal_terms": "An ideal gas at 1 bar, of rigid rotors with PBE0-D3(BJ)'s unscaled harmonic vibrations. The entropy of modes under about 100 cm⁻¹ is damped by Grimme's formula. Only one conformer counts, so entropies and free energies of floppy molecules are rough. All the methods share these terms, and the spin–orbit shift.", "charges_and_bond_orders": "Intrinsic charges and spin populations come from the DFT code's own form of intrinsic atomic orbitals, and bond orders are Wiberg–Mayer indices in similar orbitals.", "spin_orbit_coupling": "Its shift is that of self-consistent two-component PBE0, in a triple-zeta basis with spin–orbit core potentials on heavy atoms. A light degenerate radical has its first-order lowering instead, and a free F, Cl or Br atom has its hydride's shift plus that lowering (an atom's from the DFT code's built-in PBE atom)."}, "check_against_measurements": "This kind of step is unchecked, as the check had no such case. On 16 measured enthalpies of reductive elimination (of H2, CH4, SiH4 or a halogen, mostly from groups 13 and 14), ωB97M-V is off by a mean of 11 kJ/mol (3.7%), and passes the marks that were set beforehand.", "check_of_the_search": "Of 139 random reactions that were searched again, with 2.5 times the effort and other random starts, 0 of 263 species and 2 of 32 saddles came out over 4 kJ/mol lower. The largest fall in a barrier was 41 kJ/mol (13%). The reaction enthalpies moved by a mean of 0.1 kJ/mol (0.04%). That leaves out 1 whose repeat hadn't ended.", "products_less_reactants": {"enthalpy_at_298_K_kJ_per_mol": {"ωB97M-V": 67.0, "PBE0-D3(BJ)": 67.6, "r²SCAN-D4": 60.8, "ωB97M(2)": 67.0}, "agreement": "The 4 values agree on its sign. They span 7 kJ/mol, or 10% of ωB97M-V's.", "its_parts_kJ_per_mol": {"ωB97M-V electronic energy": 75.6, "spin–orbit shift": 0.0, "PBE0-D3(BJ) zero-point energy": -10.1, "heating to 298 K": 1.4}, "PBE0-D3(BJ)_entropy_at_298_K_J_per_mol_K": 204, "ωB97M-V_Gibbs_energy_at_1_bar_kJ_per_mol": {"298 K": 6, "500 K": -37, "700 K": -80}, "D3(BJ)_dispersion's_part_of_PBE0's_value_kJ_per_mol": 33.0}, "barrier": {"path": "One step, in the reactant's spin, in which a hydrogen moves from the alkyl group's second carbon to the ligand's donor atom, whose bond to that group breaks. No other mechanism was searched, and one may be faster.", "search": "It's the lowest found in 48 tries with the learned potential OrbMol-v2, refined in ωB97M-V. It was followed downhill to both sides in ωB97M-V too.", "check_against_measurements": "This kind of step is unchecked, as the check had no such case. A check on 9 measured activation energies (of β-hydride elimination from alkyls of B, Al and Ga, and of the decay of SiH4, Si2H6 and GeH4) missed its marks, as only 5 gave a saddle in PBE0. With ωB97M-V added for such saddles, 9 of the same cases give one, and ωB97M-V is off by a mean of 10 kJ/mol (6.3%), and most on Si2H6, whose saddle lies under its products. Its changes between like molecules are 83% off, and too few are clear for a verdict.", "notes": ["PBE0-D3(BJ) gave no saddle here that could be followed down to both sides, so for this barrier the structures and vibrations of the saddle and the reactants are ωB97M-V's."], "from_the_separate_reactants_to_the_saddle_without_tunnelling": {"enthalpy_at_298_K_kJ_per_mol": {"ωB97M-V": 199.8, "PBE0-D3(BJ)": 198.9, "r²SCAN-D4": 181.6, "ωB97M(2)": 200.3}, "agreement": "The 4 values agree on its sign. They span 19 kJ/mol, or 9% of ωB97M-V's.", "its_parts_kJ_per_mol": {"ωB97M-V electronic energy": 217.7, "spin–orbit shift": -0.3, "ωB97M-V zero-point energy": -17.1, "heating to 298 K": -0.4}, "ωB97M-V_entropy_at_298_K_J_per_mol_K": -1, "ωB97M-V_Gibbs_energy_at_1_bar_kJ_per_mol": {"298 K": 200, "500 K": 200, "700 K": 199}, "D3(BJ)_dispersion's_part_of_PBE0's_value_kJ_per_mol": -7.6}, "saddle_in_ωB97M-V_with_PBE0's_charges_and_orders": {"imaginary_wavenumber_cm⁻¹": 236, "breaking": [{"bond": "C–H", "length_Å": 1.144, "order": 0.69}, {"bond": "O–C", "length_Å": 2.856, "order": 0.02}], "forming": [{"bond": "O–H", "length_Å": 1.754, "order": 0.11}], "moving_hydrogen's_intrinsic_charge_e": 0.3, "centre's_intrinsic_charge_e": 1.76, "atoms_Å": "Ta 0.000 0.000 0.000; C -2.166 1.606 -1.759; C -2.392 0.106 -1.952; C -2.369 -0.240 -3.437; C -3.725 -0.309 -1.335; O -1.354 -0.622 -1.312; H -2.935 2.190 -2.266; H -1.193 1.895 -2.163; H -2.202 1.861 -0.696; H -3.186 0.253 -3.967; H -2.471 -1.318 -3.572; H -1.427 0.074 -3.886; H -3.907 -1.370 -1.516; H -4.552 0.255 -1.770; H -3.699 -0.133 -0.260; C -2.143 2.011 2.455; C -1.967 0.496 2.515; C -0.902 0.107 3.538; C -3.302 -0.143 2.899; O -1.602 0.012 1.234; H -2.413 2.411 3.435; H -1.223 2.480 2.119; H -2.941 2.261 1.753; H -0.782 -0.979 3.552; H -1.178 0.438 4.541; H 0.055 0.551 3.270; H -4.051 0.062 2.133; H -3.201 -1.224 3.007; H -3.662 0.256 3.849; C 1.714 1.008 -3.731; C 1.899 0.041 -2.566; C 3.368 -0.021 -2.159; C 1.417 -1.357 -2.949; O 1.156 0.537 -1.471; H 2.047 2.006 -3.444; H 2.283 0.688 -4.605; H 0.660 1.068 -4.007; H 3.723 0.968 -1.868; H 3.489 -0.697 -1.311; H 3.987 -0.382 -2.982; H 1.995 -1.747 -3.789; H 1.538 -2.029 -2.097; H 0.363 -1.335 -3.225; C -0.097 -4.071 1.274; C -1.135 -3.632 0.389; C -2.318 -2.975 0.906; C -0.946 -3.691 -1.060; O 0.767 -1.505 0.510; H 0.547 -4.845 0.868; H 0.499 -3.097 1.197; H -0.392 -4.223 2.306; H -2.016 -1.896 1.005; H -3.148 -2.971 0.204; H -2.601 -3.317 1.898; H -1.066 -2.661 -1.439; H -1.773 -4.263 -1.492; H 0.010 -4.111 -1.355; C 2.076 3.213 0.079; C 1.817 2.279 1.257; C 2.984 1.319 1.461; C 1.582 3.095 2.524; O 0.638 1.528 0.999; H 2.194 2.636 -0.836; H 1.229 3.890 -0.047; H 2.974 3.809 0.251; H 3.145 0.725 0.562; H 2.768 0.639 2.286; H 3.902 1.864 1.689; H 0.735 3.767 2.390; H 1.372 2.439 3.370; H 2.463 3.693 2.763"}}, "rates": {"method": "Transition-state theory for this one path, with no tunnelling or recrossing. It's capped where the step or its reverse would outrun the collisions of hard spheres 5 Å across. It's the forward rate alone, in the high-pressure limit, so a small molecule at a reactor's pressure can be far slower, and a surface far faster. The rates aren't checked against measurements, and an error of 10 kJ/mol changes one 8-fold at 300 °C. The methods share their entropies, whose error can be tenfold too, and isn't in the spread.", "200 °C": {"log10_of_the_rate_per_s": {"ωB97M-V": -9.1, "PBE0-D3(BJ)": -9.0, "r²SCAN-D4": -7.1, "ωB97M(2)": -9.1}, "spread_across_methods_in_powers_of_ten": 2.1, "in_ωB97M-V": {"set_by": "the saddle", "ΔH_kJ_per_mol": 200, "log10_of_the_prefactor_of_exp(−ΔH/RT)_per_s": 13.0}}, "300 °C": {"log10_of_the_rate_per_s": {"ωB97M-V": -5.1, "PBE0-D3(BJ)": -5.0, "r²SCAN-D4": -3.5, "ωB97M(2)": -5.2}, "spread_across_methods_in_powers_of_ten": 1.7, "in_ωB97M-V": {"set_by": "the saddle", "ΔH_kJ_per_mol": 200, "log10_of_the_prefactor_of_exp(−ΔH/RT)_per_s": 13.1}}, "400 °C": {"log10_of_the_rate_per_s": {"ωB97M-V": -2.3, "PBE0-D3(BJ)": -2.2, "r²SCAN-D4": -0.9, "ωB97M(2)": -2.4}, "spread_across_methods_in_powers_of_ten": 1.4, "in_ωB97M-V": {"set_by": "the saddle", "ΔH_kJ_per_mol": 200, "log10_of_the_prefactor_of_exp(−ΔH/RT)_per_s": 13.2}}}, "species": [{"species": "Ta(OtBu)5", "name": "pentakis(tert-butoxo)tantalum", "formula": "C20H45O5Ta", "spin": "singlet", "starts_relaxed": {"by the learned potential": 56, "by DFT, until clearly higher": 2}, "in_PBE0-D3(BJ)": {"bonds_to_the_centre": [{"ligand": "OtBu", "count": 2, "distances_Å": {"Ta–O": 1.925}, "bond_order": 0.87, "relaxed_force_constant_N_per_m": 315, "ligand's_intrinsic_charge_e": -0.38}, {"ligand": "OtBu", "count": 2, "distances_Å": {"Ta–O": 1.903}, "bond_order": 0.93, "relaxed_force_constant_N_per_m": 332, "ligand's_intrinsic_charge_e": -0.37}, {"ligand": "OtBu", "count": 1, "distances_Å": {"Ta–O": 1.871}, "bond_order": 0.99, "relaxed_force_constant_N_per_m": 373, "ligand's_intrinsic_charge_e": -0.32}], "angles_degrees": {"O–Ta–O": [87, 88, 91, 92, 94, 114, 119, 127, 174]}, "centre's_charge_e": {"intrinsic": 1.82, "Bader": 3.04}, "dipole_moment_D": 1.06, "highest_filled_level_eV": -7.1, "orbital_gap_eV": 6.84, "zero_point_energy_kJ_per_mol": 1650.9, "entropy_at_298_K_J_per_mol_K": 893, "strongest_harmonic_infrared_bands_[cm⁻¹,km/mol]": [[1023, 1212], [1049, 338], [1213, 551], [1222, 407], [3134, 446]], "atoms_Å": "Ta 0.000 0.000 0.000; C -2.940 0.891 -2.256; C -2.459 -0.540 -2.044; C -2.312 -1.255 -3.381; C -3.444 -1.289 -1.154; O -1.203 -0.517 -1.411; H -3.922 0.901 -2.731; H -2.245 1.440 -2.893; H -3.007 1.404 -1.297; H -3.272 -1.312 -3.897; H -1.941 -2.270 -3.231; H -1.608 -0.726 -4.025; H -3.128 -2.325 -1.023; H -4.442 -1.291 -1.595; H -3.494 -0.811 -0.175; C -1.185 2.974 1.948; C -1.930 1.649 1.907; C -1.688 0.845 3.177; C -3.420 1.886 1.710; O -1.481 0.894 0.794; H -1.537 3.587 2.780; H -0.117 2.800 2.064; H -1.350 3.525 1.020; H -2.221 -0.107 3.122; H -2.046 1.389 4.053; H -0.624 0.644 3.297; H -3.598 2.450 0.793; H -3.950 0.935 1.639; H -3.834 2.451 2.547; C 0.804 1.423 -3.501; C 1.723 0.640 -2.578; C 3.115 1.254 -2.575; C 1.789 -0.824 -2.991; O 1.226 0.731 -1.254; H 0.735 2.461 -3.171; H 1.181 1.408 -4.526; H -0.194 0.988 -3.492; H 3.068 2.296 -2.254; H 3.769 0.712 -1.889; H 3.555 1.218 -3.573; H 2.197 -0.923 -3.999; H 2.433 -1.377 -2.304; H 0.794 -1.268 -2.971; C 1.277 -3.788 1.309; C 0.085 -3.144 0.619; C -1.169 -3.290 1.467; C -0.117 -3.732 -0.768; O 0.374 -1.765 0.494; H 1.118 -4.860 1.432; H 2.182 -3.636 0.718; H 1.429 -3.343 2.293; H -2.013 -2.793 0.987; H -1.420 -4.342 1.608; H -1.013 -2.836 2.447; H -0.932 -3.221 -1.280; H -0.353 -4.796 -0.703; H 0.789 -3.613 -1.364; C 2.892 2.274 1.354; C 2.396 0.946 1.911; C 3.323 -0.187 1.485; C 2.306 1.006 3.430; O 1.106 0.704 1.407; H 2.894 2.242 0.265; H 2.237 3.087 1.673; H 3.904 2.489 1.704; H 3.379 -0.236 0.397; H 2.943 -1.142 1.852; H 4.330 -0.036 1.879; H 1.630 1.804 3.739; H 1.926 0.060 3.822; H 3.287 1.194 3.872"}}, {"species": "Ta(OH)(OtBu)4", "name": "tetrakis(tert-butoxo)(hydroxo)tantalum", "formula": "C16H37O5Ta", "spin": "singlet", "starts_relaxed": {"by the learned potential": 48, "by DFT, until clearly higher": 2}, "in_PBE0-D3(BJ)": {"bonds_to_the_centre": [{"ligand": "OH", "count": 1, "distances_Å": {"Ta–O": 1.952}, "bond_order": 0.86, "relaxed_force_constant_N_per_m": 316, "ligand's_intrinsic_charge_e": -0.43}, {"ligand": "OtBu", "count": 1, "distances_Å": {"Ta–O": 1.919}, "bond_order": 0.88, "relaxed_force_constant_N_per_m": 326, "ligand's_intrinsic_charge_e": -0.38}, {"ligand": "OtBu", "count": 1, "distances_Å": {"Ta–O": 1.878}, "bond_order": 0.98, "relaxed_force_constant_N_per_m": 373, "ligand's_intrinsic_charge_e": -0.33}, {"ligand": "OtBu", "count": 2, "distances_Å": {"Ta–O": 1.889}, "bond_order": 0.95, "relaxed_force_constant_N_per_m": 357, "ligand's_intrinsic_charge_e": -0.35}], "angles_degrees": {"O–Ta–O": [84, 86, 90, 93, 94, 116, 119, 125, 170]}, "centre's_charge_e": {"intrinsic": 1.82, "Bader": 3.03}, "dipole_moment_D": 1.56, "highest_filled_level_eV": -7.37, "orbital_gap_eV": 7.07, "zero_point_energy_kJ_per_mol": 1357.5, "entropy_at_298_K_J_per_mol_K": 807, "strongest_harmonic_infrared_bands_[cm⁻¹,km/mol]": [[1033, 1130], [1044, 373], [1213, 420], [1224, 454], [3136, 224]], "atoms_Å": "Ta 0.000 0.000 0.000; O -0.873 1.737 -0.182; H -1.829 1.700 -0.230; C -3.691 -2.122 -0.077; C -2.935 -1.074 -0.882; C -3.778 0.190 -1.016; C -2.580 -1.621 -2.258; O -1.748 -0.767 -0.198; H -3.942 -1.737 0.913; H -4.618 -2.403 -0.581; H -3.080 -3.017 0.045; H -4.734 -0.031 -1.494; H -3.983 0.616 -0.032; H -3.264 0.932 -1.631; H -2.028 -0.875 -2.833; H -1.947 -2.504 -2.160; H -3.481 -1.892 -2.811; C -0.265 -3.009 2.097; C -0.166 -1.622 2.715; C -1.515 -1.159 3.240; C 0.881 -1.596 3.817; O 0.270 -0.713 1.717; H -0.583 -3.742 2.840; H -0.986 -3.005 1.279; H 0.706 -3.314 1.703; H -2.243 -1.134 2.430; H -1.429 -0.156 3.662; H -1.878 -1.832 4.018; H 0.608 -2.279 4.624; H 1.853 -1.895 3.421; H 0.970 -0.589 4.227; C 2.871 -1.853 -1.297; C 1.738 -1.437 -2.223; C 1.290 -2.609 -3.082; C 2.150 -0.260 -3.092; O 0.620 -1.056 -1.438; H 3.742 -2.173 -1.872; H 3.161 -1.020 -0.656; H 2.552 -2.684 -0.664; H 2.107 -2.959 -3.715; H 0.457 -2.313 -3.721; H 0.962 -3.435 -2.449; H 2.994 -0.529 -3.730; H 2.439 0.585 -2.467; H 1.319 0.047 -3.729; C 1.920 2.751 1.656; C 2.327 2.204 0.294; C 3.805 1.840 0.284; C 2.012 3.211 -0.803; O 1.595 1.023 0.058; H 0.857 2.995 1.654; H 2.487 3.651 1.898; H 2.105 2.003 2.429; H 4.090 1.428 -0.686; H 4.421 2.720 0.477; H 4.015 1.093 1.052; H 2.309 2.820 -1.778; H 2.551 4.145 -0.631; H 0.942 3.414 -0.823"}}, {"species": "Me2C=CH2", "name": "isobutene", "formula": "C4H8", "smiles": "C=C(C)C", "spin": "singlet"}], "run_times": ["search over shapes, conformers and spins, with the learned potential OrbMol-v2, 3 runs (12 to 71 atoms): 18 to 2,508 s each on 4 vCPUs (AMD EPYC, Intel Xeon).", "PBE0-D3(BJ) relaxations and vibrations, in the DFT code (71 atoms): 134 s on one H200.", "single points in four functionals, with PBE0's charges and bond orders, in the DFT code, 3 runs (71 atoms): 58 to 66 s each on one H200.", "PBE0-D3(BJ) relaxations and vibrations, in the DFT code (59 atoms): 1,994 s on 32 vCPUs (AMD EPYC).", "single points in four functionals, with PBE0's charges and bond orders, in the DFT code (59 atoms): 444 s on 32 vCPUs (AMD EPYC).", "PBE0-D3(BJ) relaxations and vibrations, in the DFT code (12 atoms): 16 s on 4 vCPUs (AMD EPYC).", "single points in four functionals, with PBE0's charges and bond orders, in the DFT code (12 atoms): 53 s on 4 vCPUs (AMD EPYC).", "PBE0 single points without and with spin–orbit coupling, in the DFT code, 4 runs (59 to 71 atoms): 40 to 86 s each on 32 vCPUs (AMD EPYC).", "PBE0 single points without and with spin–orbit coupling, in the DFT code (12 atoms): 4 s on 4 vCPUs (AMD EPYC).", "search for the saddle point, with the learned potential OrbMol-v2 (71 atoms): 5,161 s on 4 vCPUs (AMD EPYC).", "PBE0-D3(BJ) saddle search and vibrations, in the DFT code (71 atoms): 307 s on one H200.", "ωB97M-V saddle search, relaxations and vibrations, in the DFT code (71 atoms): 544 s on one H200."]}